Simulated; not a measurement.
{"formula": "Cs2AgZn(SCN)5", "space_group": "Pmn2_1", "property": "band gap", "method": {"name": "HSE06, without phonons or spin–orbit coupling, but for the values that name the coupling", "program": "dft", "known_error": "In our tests on crystals other than halides to which it gave 4 to 6 eV, HSE06 missed 14 measured band gaps by 0.4 eV on average, nearly always too narrow, and 28 edges of absorption by as much, either way."}, "notes": ["Coordinates of k are in the reciprocal axes of the conventional cell."], "structure": {"cell": {"a": 10.896, "b": 5.961, "c": 13.302}, "sites": [["Cs", "4b", 0.2305, 0.0171, 0], ["Ag", "2a", 0, 0.4667, 0.3202], ["Zn", "2a", 0, 0.9846, 0.7366], ["C", "2a", 0, 0.0068, 0.2188], ["C", "2a", 0, 0.3475, 0.9033], ["C", "2a", 0, 0.344, 0.5723], ["C", "4b", 0.2096, 0.6366, 0.742], ["N", "2a", 0, 0.1687, 0.6131], ["N", "2a", 0, 0.1905, 0.8493], ["N", "2a", 0, 0.9846, 0.1313], ["N", "4b", 0.1473, 0.7975, 0.7403], ["S", "2a", 0, 0.0349, 0.3417], ["S", "2a", 0, 0.5478, 0.9841], ["S", "2a", 0, 0.58, 0.5123], ["S", "4b", 0.2056, 0.5869, 0.2414]], "relaxed_in": "r²SCAN", "starting_structure": "a measured one from the Crystallography Open Database"}, "values": {"band_gap_eV": 4.17, "gap_type": "direct", "valence_top_at": "zone-boundary point k = (0, 0.5, 0)", "conduction_bottom_at": "zone-boundary point k = (0, 0.5, 0)", "least_direct_gap_eV": 4.17, "band_gap_with_spin_orbit_eV": 4.16}, "ground_state": {"method": "r²SCAN", "program": "dft", "energy_above_hull_meV_per_atom": 169, "band_gap_eV": 3.35, "magnetic_order": "none"}, "notes_on_the_results": {"notes": ["The valence bands are as high at a point near k = (0.36, 0.5, 0), to within 0.01 eV.", "The gap with spin–orbit coupling is HSE06's, less the 0.01 eV that the coupling takes from the gap in r²SCAN on this structure."]}, "run_times": {"this_property": ["HSE06 single point with band energies (38 atoms, 8 k-points, bands at 6 k-points): 42 s on 32 vCPUs (AMD EPYC).", "r²SCAN+SOC single point with band energies (38 atoms, 12 k-points, with a search for the band edges over many further k-points): 5.0 min on 16 vCPUs (Intel Xeon).", "Together these used 1.7 vCPU-hours.", "Of these, the runs added for a study of the band edges with spin–orbit coupling (methods run: r²SCAN+SOC) used 80 vCPU-minutes.", "A calculation may also rest on runs that weren't added for it."]}}